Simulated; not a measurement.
{"formula": "BaNbO(IO3)5", "space_group": "Cc", "property": "elastic stiffness", "method": {"name": "r²SCAN, from the stresses under strains of about 1% with the atoms relaxed, at 0 K", "program": "dft", "known_error": "In our tests of r²SCAN on semiconductors and insulators without moments, the bulk modulus was typically 6% from the measured one (167 crystals), and the shear modulus 4%, mostly too high (57)."}, "notes": ["The constants are the independent ones, in Voigt's notation, with x along a and y in the plane of a and b.", "The first three moduli are a polycrystal's, as Hill's means of Reuss's and Voigt's bounds, and they give the sound speeds and the Debye temperature. The hydrostatic bulk modulus is a single crystal's, in the limit of zero pressure. The minimum conductivity is Cahill's estimate of what vibrations alone would carry in the same solid fully disordered, at high temperature, and isn't the crystal's.", "An elastically stable crystal can still have unstable vibrations.", "The values leave out spin–orbit coupling.", "The remaining notes are on the crystal's structure and ground state.", "In a wide-gap oxide of Ti, V, Nb, Ta, Mo or W, the gap in r²SCAN is typically 0 to 15% below the measured edge of absorption, by our tests."], "values": {"bulk_modulus_GPa": 32.3, "shear_modulus_GPa": 17.6, "young_modulus_GPa": 44.6, "poisson_ratio": 0.27, "elastically_stable": true, "elastic_constants_GPa": {"C11": 45.9, "C12": 21.3, "C13": 21.1, "C22": 57.9, "C23": 26.0, "C33": 52.9, "C44": 24.3, "C55": 15.7, "C66": 21.8, "C15": -1.2, "C25": -0.7, "C35": 4.9, "C46": 0.0}, "density_g_per_cm3": 5.12, "hydrostatic_bulk_modulus_GPa": 32.0, "bulk_modulus_bounds_GPa": [32.0, 32.6], "shear_modulus_bounds_GPa": [16.9, 18.2], "universal_anisotropy_index": 0.42, "bulk_over_shear_modulus": 1.84, "young_moduli_along_x_y_z_GPa": [34.5, 41.6, 35.8], "linear_compressibilities_along_x_y_z_per_TPa": [13.6, 7.86, 9.77], "longitudinal_sound_speed_km_per_s": 3.3, "transverse_sound_speed_km_per_s": 1.85, "mean_sound_speed_km_per_s": 2.06, "debye_temperature_K": 245, "minimum_lattice_thermal_conductivity_W_per_m_K": 0.62}, "structure": {"cell": {"a": 14.063, "b": 7.515, "c": 14.913, "beta": 112.68}, "sites": [["Ba", "4a", -0.0006, 0.1449, -0.0001], ["Nb", "4a", 0.188, 0.472, 0.9095], ["I", "4a", 0.0381, 0.3279, 0.6674], ["I", "4a", 0.0526, 0.1569, 0.2804], ["I", "4a", 0.2553, 0.1524, 0.5734], ["I", "4a", 0.2953, 0.2955, 0.2255], ["I", "4a", 0.3488, 0.1269, 0.8843], ["O", "4a", 0.0244, 0.0926, 0.6449], ["O", "4a", 0.0656, 0.366, 0.3544], ["O", "4a", 0.1107, 0.2981, 0.8011], ["O", "4a", 0.1239, 0.1116, 0.4966], ["O", "4a", 0.1543, 0.3639, 0.9959], ["O", "4a", 0.2039, 0.3872, 0.2748], ["O", "4a", 0.214, 0.1074, 0.1671], ["O", "4a", 0.2368, 0.2898, 0.664], ["O", "4a", 0.2481, 0.0201, 0.9083], ["O", "4a", 0.2773, 0.3371, 0.4945], ["O", "4a", 0.325, 0.3568, 0.9242], ["O", "4a", 0.3789, 0.1885, 0.3373], ["O", "4a", 0.412, 0.1331, 0.1678], ["O", "4a", 0.453, 0.4401, 0.8123], ["O", "4a", 0.4576, 0.0668, 0.9925], ["O", "4a", 0.4788, 0.2376, 0.6659]], "relaxed_in": "r²SCAN", "starting_structure": "a measured one from the Crystallography Open Database"}, "ground_state": {"method": "r²SCAN", "program": "dft", "energy_above_hull_meV_per_atom": 0, "magnetic_order": "none"}, "run_times": {"this_property": ["r²SCAN relaxation in a fixed cell for the elastic constants, 9 runs (46 atoms, 30 k-points): from 73 s (5 steps) to 4.3 min (9 steps) on 16 vCPUs (Intel Xeon), summing to 20 min."]}}